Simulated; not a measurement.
{"formula": "Mg3MnS4", "space_group": "P2/c", "property": "magnetic ground state among collinear orders", "method": {"name": "r²SCAN", "program": "dft", "known_error": "On insulators without a U in our tests, it told rightly whether a magnet has a net moment or is an antiferromagnet in 124 of 135, missed measured ordered moments by 0.4 μB on average, and gave an order to 9 of 22 that really have none. Its competing phases and elements may have used one too. Put on one zero, their energies agreed within 0.13 meV per atom in nine of ten, but about one magnetic run in fifty ended in another state."}, "notes": ["The moments are spins alone, and a site's is that within a sphere whose radius is about 0.4 of its atom's shortest bond."], "caution": "Some of these results are doubtful; see the notes after them.", "values": {"magnetic_order": "antiferromagnetic", "kind_of_order_is_decided_in_this_method": true, "net_moment_μB_per_formula_unit": 0.0, "site_moments_μB": {"Mn": [4.38, -4.38]}, "list_of_orders": [{"order": "the ground state's order (spins opposed in all of the Mn–Mn pairs at 3.69 Å, 1/4 at 6.37 Å and all at 7.36 Å)", "energy_meV_per_magnetic_atom": -11.3}, {"order": "spins opposed in half of the Mn–Mn pairs at 3.69 Å, half at 6.37 Å and all at 7.36 Å", "energy_meV_per_magnetic_atom": -9.8}, {"order": "spins opposed in all of the Mn–Mn pairs at 3.69 Å, half at 6.37 Å and half at 7.36 Å", "energy_meV_per_magnetic_atom": -9.1}, {"order": "spins opposed in all of the Mn–Mn pairs at 3.69 Å, 1/4 at 6.37 Å and half at 7.36 Å", "energy_meV_per_magnetic_atom": -8.8}, {"order": "parallel spins", "energy_meV_per_magnetic_atom": 0}]}, "structure": {"cell": {"a": 6.371, "b": 7.359, "c": 6.372, "beta": 109.46}, "sites": [["Mg", "2e", 0, 0.1249, 0.25], ["Mg", "2e", 0, 0.6254, 0.25], ["Mg", "2f", 0.5, 0.3746, 0.25], ["Mn", "2f", 0.5, 0.8741, 0.25], ["S", "4g", 0.2502, 0.3751, 0.4999], ["S", "4g", 0.2503, 0.1247, 0.0001]], "relaxed_in": "r²SCAN", "starting_structure": "a calculated one from the Alexandria database"}, "ground_state": {"method": "r²SCAN", "program": "dft", "energy_above_hull_meV_per_atom": 19}, "notes_on_the_results": {"notes": ["By their coarse meshes of k-points, the list's energies can be several meV off.", "Spins are opposed in all of the Mn–Mn pairs at 3.69 Å. The spins form (110) layers 1.2 to 3.5 Å apart, two up and two down.", "This is the lowest state found from 12 collinear starts. The list's distances and energies, per Mn, are from rougher runs with fewer k-points, on the structure relaxed from parallel spins. With the full k-points, and relaxed only where that promised a gain, this state lies 11.4 meV per Mn below parallel spins. Relaxing this order promised next to no gain, so its structure is the one to which the parallel start relaxed. The list leaves out further states, from −8.1 up.", "Without a U, the gap in r²SCAN of a compound with moments on an open d shell can be several times too narrow."]}}